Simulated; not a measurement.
{"formula": "FrAs2S4", "space_group": "P-1", "property": "electric field gradients and quadrupole couplings", "method": {"name": "r²SCAN+rVV10", "program": "dft", "known_error": "In our tests on 74 crystals, 83 quadrupole couplings of various elements lay typically 10% from the measured ones, and within 25% four times in five, though small ones can be far off."}, "notes": ["The gradients are for atoms at rest. Vzz is the tensor's principal value of largest size. A coupling is the size of eQVzz/h, for the isotope's tabulated quadrupole moment Q (Stone, IAEA, INDC(NDS)-0833, 2021). A site's number counts its element's sites in the structure's order.", "We haven't compared a gradient at Fr with measurement, so the known error doesn't cover it.", "The values leave out spin–orbit coupling.", "The remaining notes are on the crystal's structure and ground state.", "Nearly all the compounds of Fr from which the hull is built are copies of like elements' compounds, so a missing competing phase is likelier than usual.", "The gap in r²SCAN+rVV10 is typically 20 to 30% too narrow, by our tests."], "caution": "Some of these results are doubtful; see the notes after them.", "values": {"sites": {"Fr": {"Vzz_1e21_V_per_m2": -12.2, "asymmetry": 0.69}, "As1": {"Vzz_1e21_V_per_m2": -18.8, "asymmetry": 0.32, "Vzz_axis": "at 29° to its shortest bond (to S)", "isotope": "75As", "quadrupole_coupling_size_MHz": 141, "highest_NQR_line_MHz": 71.7}, "As2": {"Vzz_1e21_V_per_m2": -17.6, "asymmetry": 0.6, "Vzz_axis": "at 45° to its shortest bond (to S)", "isotope": "75As", "quadrupole_coupling_size_MHz": 133, "highest_NQR_line_MHz": 70.2}, "S1": {"Vzz_1e21_V_per_m2": -17.2, "asymmetry": 0.73, "isotope": "33S", "quadrupole_coupling_size_MHz": 28.8, "highest_NQR_line_MHz": 15.6}, "S2": {"Vzz_1e21_V_per_m2": 14.5, "asymmetry": 0.27, "isotope": "33S", "quadrupole_coupling_size_MHz": 24.3, "highest_NQR_line_MHz": 12.3}, "S3": {"Vzz_1e21_V_per_m2": 23.9, "asymmetry": 0.88, "isotope": "33S", "quadrupole_coupling_size_MHz": 40.1, "highest_NQR_line_MHz": 22.5}, "S4": {"Vzz_1e21_V_per_m2": -14.6, "asymmetry": 0.91, "isotope": "33S", "quadrupole_coupling_size_MHz": 24.4, "highest_NQR_line_MHz": 13.8}}}, "structure": {"cell": {"a": 6.313, "b": 6.673, "c": 9.581, "alpha": 92.47, "beta": 98.6, "gamma": 104.35}, "sites": [["Fr", "2i", 0.1528, 0.3119, 0.4167], ["As", "2i", 0.1774, 0.3615, 0.9376], ["As", "2i", 0.4136, 0.8749, 0.1878], ["S", "2i", 0.0796, 0.7921, 0.2626], ["S", "2i", 0.1736, 0.6914, 0.9206], ["S", "2i", 0.4238, 0.9314, 0.5822], ["S", "2i", 0.4649, 0.4126, 0.7798]], "relaxed_in": "r²SCAN+rVV10", "starting_structure": "a guess, made by putting other elements into another crystal's structure, with its cell estimated from like compounds, by learned potentials and a fit to DFT's volumes"}, "ground_state": {"method": "r²SCAN+rVV10", "program": "dft", "energy_above_hull_meV_per_atom": 23, "magnetic_order": "none"}, "notes_on_the_results": {"notes": ["By Löwdin's projections, As1's p orbital along the axis of Vzz holds 1.03 electrons, and the two across it 0.82 each on average; As2's p orbital along the axis of Vzz holds 1.08 electrons, and the two across it 0.82 each on average. These counts move charge from anions to cations, so they compare only between sites with like neighbours, and to about 0.03 electron. In our tests such counts followed large changes of a gradient, but not always those of about 10%.", "Where the asymmetry is near 1, Vzz's sign and axis say little."]}, "run_times": {"this_property": ["r²SCAN+rVV10 single point with electric field gradients (14 atoms, 120 k-points): 23 s on 16 vCPUs (Intel Xeon).", "r²SCAN+rVV10 single point (14 atoms, 120 k-points): 48 s on 16 vCPUs (Intel Xeon).", "Together these used 19 vCPU-minutes."]}}